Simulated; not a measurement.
{"formula": "Zr4AsN2S", "space_group": "P-6m2", "property": "relaxed structure and formation energy", "method": {"name": "r²SCAN", "program": "dft", "known_error": "On compounds other than oxides and halides in our tests, it missed measured formation enthalpies by 0.06 eV per atom and volumes by 1.6% on average. Its competing phases and elements may have used any of our builds. Put on one zero, their energies agreed within 0.13 meV per atom in nine of ten, but about one magnetic run in fifty ended in another state."}, "notes": ["A learned potential took the relaxation's first steps, and DFT finished it. No distortion of lower symmetry was looked for, except any that an order of spins or orbitals brings, so the crystal may be unstable against one.", "The hull is built from a list of measured and predicted phases of these elements, in the same method. Most of those were relaxed by a learned potential and then loosely by DFT, which in a few left the potential's cell as it was.", "In our tests the cohesive energies of 22 transition metals missed by 0.4 eV per atom on average, and a compound carries its elements' errors in proportion.", "The states at the Fermi level are averaged over about 0.1 eV.", "A label such as Zr1 counts that element's sites, in the structure's order.", "Our list of phases has no other structure of this formula, so none was compared."], "structure": {"cell": {"a": 3.43, "c": 12.097}, "sites": [["Zr", "2g", 0, 0, 0.3508], ["Zr", "2h", "1/3", "2/3", 0.1558], ["As", "1a", 0, 0, 0], ["N", "2i", "2/3", "1/3", 0.2538], ["S", "1d", "1/3", "2/3", 0.5]], "relaxed_in": "r²SCAN", "before_relaxation": {"source": "a calculated one from the Open Quantum Materials Database", "space_group": "P-6m2", "cell": {"a": 3.422, "c": 12.226}, "sites": [["Zr", "2g", 0, 0, 0.3521], ["Zr", "2h", "1/3", "2/3", 0.1566], ["As", "1a", 0, 0, 0], ["N", "2i", "2/3", "1/3", 0.2539], ["S", "1d", "1/3", "2/3", 0.5]]}}, "values": {"formation_energy_eV_per_atom": -1.676, "energy_above_hull_meV_per_atom": 98, "cohesive_energy_eV_per_atom": 6.45, "band_gap_eV": 0.0, "states_at_fermi_level_per_eV_per_atom": 0.42, "unenhanced_sommerfeld_coefficient_mJ_per_K2_per_mol_of_atoms": 0.98, "density_g_per_cm3": 6.74, "volume_Å3_per_atom": 15.4, "magnetic_order": "none", "dimensions_of_bonding": 3, "is_polar": false, "nearest_neighbours_Å": {"Zr–N": 2.3, "Zr–S": 2.68, "Zr–As": 2.73}, "neighbours": {"Zr1": "3 N at 2.30 Å, 3 S at 2.68 Å and 10 Zr (3 at 3.08, 6 at 3.43 and 1 at 3.61 Å) [ZrN₃S₃ octahedron, angles 80 to 96°]", "Zr2": "3 N at 2.31 Å, 3 As at 2.73 Å and 10 Zr (3 at 3.08, 6 at 3.43 and 1 at 3.77 Å) [ZrN₃As₃ octahedron, angles 78 to 96°]", "As": "6 Zr at 2.73 Å", "N": "6 Zr (3 at 2.30 and 3 at 2.31 Å)", "S": "6 Zr at 2.68 Å"}, "lowest_mixture_of_other_formulas": [{"formula": "ZrN", "space_group": "P6_3/mmc", "share_of_atoms": 0.5, "formation_energy_eV_per_atom": -1.953, "structure_is_from": "our own calculations"}, {"formula": "ZrAs", "space_group": "P6_3/mmc", "share_of_atoms": 0.25, "formation_energy_eV_per_atom": -1.332, "structure_is_from": "the Materials Project"}, {"formula": "ZrS", "space_group": "P-6m2", "share_of_atoms": 0.25, "formation_energy_eV_per_atom": -1.859, "structure_is_by_analogy": true}], "energy_above_that_mixture_meV_per_atom": 98}, "notes_on_the_results": {"notes": ["Through its 3 N and 3 S, Zr1 shares a face with 1 Zr, edges with 9 Zr, and corners with 9 Zr (Zr–N/S–Zr 137 to 180°). Through its 3 As and 3 N, Zr2 shares a face with 1 Zr, edges with 9 Zr, and corners with 9 Zr (Zr–N/As–Zr 138 to 180°).", "The formation energy is relative to ω-Zr (lower in r²SCAN than its usual form), black As (not its usual form), N₂ molecules and orthorhombic S₈.", "The ZrN in the mixture lies 16 meV per atom below a measured form, which is in space group Fm-3m (COD 1538058).", "No lower state came from starting with parallel spins."]}, "run_times": {"relaxation_and_ground_state": ["The learned potential PET-MAD, first guess at the structure, which DFT may not use (8 atoms): 17 s on 4 vCPUs (AMD EPYC).", "r²SCAN single point, 5 runs (8 atoms): from 6 s (300 k-points, light settings) to 17 s (900 k-points) on 4 vCPUs (AMD EPYC), summing to 56 s.", "r²SCAN relaxation (8 atoms, 363 k-points, 6 steps): 18 s on 4 vCPUs (AMD EPYC).", "r²SCAN relaxation (8 atoms, 900 k-points, 3 steps): 10 s on 16 vCPUs (AMD EPYC).", "r²SCAN single point with band energies (8 atoms, 576 k-points, bands at 180 k-points): 24 s on 4 vCPUs (AMD EPYC).", "Together these used 10 vCPU-minutes."]}}